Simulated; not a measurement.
{"formula": "K2ScUSe4", "space_group": "P2/m", "property": "altermagnetism and spin splitting", "method": {"name": "r²SCAN+rVV10", "program": "dft", "known_error": "Its classing of a given order agreed with a second analysis for all 137 antiferromagnets in our tests, so it is as sure as the calculated order and structure."}, "notes": ["The values leave out spin–orbit coupling.", "The remaining notes are on the crystal's structure and ground state.", "A partly filled 5f shell has several states in r²SCAN, and a calculation can end in one that is up to 0.1 eV per atom above the lowest, with another gap and another ranking of the magnetic orders.", "The moments on uranium are the spins alone, without the orbital moment, which opposes the spin and is usually as large or larger. The real moments on uranium, and their order, may be quite different, or they may vanish.", "r²SCAN puts the filled 5f levels of uranium too high and the empty ones too low, which can close a gap.", "r²SCAN+rVV10 can give a metal moments that are too large, or that the real one lacks, and can choose the wrong order."], "caution": "The crystal's structure or ground state is in some doubt; see the notes after the results.", "values": {"is_altermagnet": false, "largest_spin_moment_within_a_sphere_μB": 2.59}, "structure": {"cell": {"a": 7.166, "b": 4.147, "c": 7.914, "beta": 107.52}, "sites": [["K", "1a", 0, 0, 0], ["K", "1e", 0.5, 0.5, 0], ["Sc", "1f", 0, 0.5, 0.5], ["U", "1g", 0.5, 0, 0.5], ["Se", "2m", 0.2191, 0, 0.7008], ["Se", "2n", 0.2469, 0.5, 0.2912]], "relaxed_in": "r²SCAN+rVV10", "starting_structure": "a calculated one from the Alexandria database"}, "ground_state": {"method": "r²SCAN+rVV10", "program": "dft", "energy_above_hull_meV_per_atom": 20, "magnetic_order": "antiferromagnetic", "kind_of_order_is_decided_in_this_method": false}, "notes_on_the_results": {"notes": ["In the calculated order, spins are parallel out to 7.17 Å, and opposed in half of the U–U pairs at 7.91 Å and in none at 8.28 Å. The real crystal's pattern can be another.", "It isn't an altermagnet, since a translation takes one spin's atoms to the other's, which makes the two spins' bands the same at every k-point. None of the orders that were searched is one.", "The remaining notes are on the crystal's structure and ground state.", "The magnetic order is undecided, since the lowest states are too close to rank with confidence.", "The ground state's bands, in r²SCAN+rVV10, touch or overlap only slightly, and that functional can close a real gap.", "Spin–orbit coupling takes the ground state's density of states at the Fermi level from 0.07 to 0.09 per eV per atom."]}}